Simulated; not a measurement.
{"material": "amorphous SiO₂/largely crystalline HfO₂ with an oxide layer of 75% Ac and 25% Mg", "family": "dipole layers between amorphous silica and largely crystalline hafnia", "design": {"dopant": "Mg", "codopant": "Ac", "share": 75}, "added_cations_1e14_per_cm2": {"Ac": 5.44, "Mg": 1.81}, "method": "Learned potentials made this structure. NEP89 quenched the two films, and PET-MAD relaxed them, and then, with every mass set to 25 u, melted the middle of the stack at 5000 K, held it at 3200 K for 4.5 ps, cooled it to 1400 K in 9 ps and then to 100 K, and relaxed it. r²SCAN at 500 eV (PAW, Γ point, dipole correction) then relaxed it for up to 12 steps, towards 0.12 eV/Å. Atoms tagged 0 stayed where the potentials put them, and those tagged 2 moved as one body. The undoped stacks' and crystalline oxides' values were calculated beforehand in the DFT code, with the same PAW files. A threshold shift is the vacuum step of a blank, which is the same stack with a layer of HfO₂, less this stack's.", "check_against_measurements": "This method missed its check: for six elements, differences between mean shifts were 0.32 V off, where 0.25 was allowed and predicting no change gives 0.44. That supports a large change's direction, and not its size. The other quantities are unchecked. No measured shift was compared for Ac.", "limits": "There is no silicon channel, gate metal or fixed charge, and the layer was put at the interface by hand. The potentials have no explicit long-range electrostatics. PET-MAD's energies favour large dipoles more than r²SCAN's do, so it probably exaggerates differences between layers. The slab's free faces can set its gap. The melt's height is fixed by an assumed volume for each oxide, which the added thickness mostly repeats.", "note": "This is one small glass. Its step scatters from glass to glass by 0.6 to 1.2 V, depending on the layer, so only the mean of many is a prediction. A state's shares are as the DFT code divides it among the atoms, and another division would give other shares.", "zero_of_the_shifts": "The blank only adds HfO₂ to HfO₂, which should shift nothing, yet its vacuum step lies 0.26 ± 0.05 V from that of the stack with no layer, for an unknown cause. So the zero of these shifts is unsure by about that much, and those from the blank were mostly more negative than the measured ones.", "threshold_shift_of_all_cells_V": {"mean": -0.437, "standard_error": 0.076, "cells": 127, "mean_from_the_stack_with_no_layer": -0.168}, "r2SCAN": {"vacuum_step_hafnia_less_silica_eV": -1.123, "slab_gap_eV": 3.852, "highest_filled_state_shares": {"O": 0.94, "Si": 0.0, "Hf": 0.04, "Ac": 0.01, "Mg": 0.0}, "lowest_empty_state_shares": {"O": 0.41, "Si": 0.0, "Hf": 0.58, "Ac": 0.0, "Mg": 0.0}, "threshold_shift_V": 0.125, "largest_force_left_eV_per_angstrom": 0.196, "dopants": {"Ac": {"effective_coordination_number": 6.14, "oxygen_bond_angstrom": 2.552, "share_of_its_oxygens_on_Si": 0.56, "share_of_its_oxygens_on_Hf": 0.66}, "Mg": {"effective_coordination_number": 3.96, "oxygen_bond_angstrom": 1.949, "share_of_its_oxygens_on_Si": 0.75, "share_of_its_oxygens_on_Hf": 0.25}}, "Si_O_Si_bridges": 39, "oxygens_on_one_Si": 18, "O_O_bonds": 0}, "structure_from_the_learned_potentials": {"cell_angstrom": [10.5, 10.5, 29.0], "elements": "O O Si Si Si Si O Si O O O Si O O O O O O O O Si Si Si Si O O O O O O O Si O O O O O O Si O Si O O O Si Si Si Si O O Si Si Si O O O Si O O O O O O Si Si Si O O O O O O Hf O O O Hf O Hf O O Hf Hf O Hf O O O O Hf O Hf Hf O O O O O O O O O O O O O O O O Hf O O Hf Hf O Hf O O O O Hf Hf Hf O Hf Hf Hf Hf O O O O O O Hf O O O O Hf Hf O O Hf Ac Mg O O O Ac O O O Ac O Ac Ac Mg O O O O Ac", "tags": "0100001111100111010100100100001000100110110110111110111110110001001100001121112222212221222111221122212121111112122221121212122112112221121121211111111111111111111", "positions_angstrom": [[1.488, 1.186, 6.859], [3.071, 1.215, 9.828], [5.208, 3.607, 6.203], [2.001, 6.512, 8.424], [0.108, 1.765, 7.554], [2.524, 10.424, 6.633], [0.046, 6.432, 13.779], [4.305, 1.353, 15.082], [2.845, 1.911, 15.685], [3.477, 8.048, 17.726], [8.742, 5.203, 11.611], [10.142, 4.735, 7.854], [2.964, 9.984, 8.152], [4.314, 10.384, 15.728], [4.982, 10.244, 10.347], [4.276, 1.378, 13.46], [0.076, 7.246, 5.06], [5.681, 2.219, 15.395], [6.92, 10.474, 6.072], [6.662, 8.342, 10.342], [5.449, 0.636, 6.406], [6.545, 5.991, 6.345], [4.81, 5.134, 11.595], [3.738, 6.014, 6.068], [5.057, 3.62, 7.82], [6.909, 4.399, 9.926], [7.717, 6.801, 5.589], [5.443, 2.107, 5.726], [2.614, 6.814, 5.236], [1.752, 9.341, 5.702], [2.197, 7.089, 9.907], [5.653, 4.68, 8.883], [9.348, 0.839, 7.044], [1.266, 7.563, 7.428], [9.165, 9.22, 10.62], [9.539, 5.99, 7.033], [3.376, 6.123, 7.653], [4.192, 8.034, 11.298], [0.743, 7.905, 13.565], [9.103, 8.836, 6.175], [5.476, 8.971, 11.199], [0.448, 1.75, 9.144], [10.342, 3.314, 7.073], [8.399, 1.952, 15.848], [8.296, 5.323, 10.068], [9.23, 7.217, 5.989], [1.966, 3.268, 15.318], [8.318, 0.478, 16.399], [4.58, 5.219, 9.946], [9.26, 4.41, 9.148], [1.512, 1.434, 10.364], [4.172, 0.146, 9.031], [2.868, 7.137, 11.376], [7.87, 7.302, 14.292], [8.478, 6.885, 9.528], [8.845, 0.816, 12.279], [9.858, 10.147, 11.795], [7.96, 9.428, 8.269], [1.614, 2.654, 11.451], [6.0, 9.507, 12.63], [6.523, 4.466, 5.777], [3.907, 4.44, 5.64], [3.986, 0.092, 5.886], [8.109, 8.491, 9.64], [1.427, 7.761, 5.811], [8.323, 10.082, 6.842], [4.979, 3.565, 11.977], [7.226, 10.093, 15.555], [5.176, 6.732, 5.878], [1.083, 5.178, 8.464], [6.45, 5.825, 7.996], [5.37, 0.556, 8.025], [7.348, 1.733, 19.798], [3.574, 0.285, 18.563], [7.399, 4.157, 22.118], [9.606, 10.015, 16.575], [5.471, 4.316, 18.564], [9.035, 2.921, 20.042], [7.4, 7.938, 23.497], [0.404, 6.691, 21.915], [3.899, 4.163, 22.127], [5.65, 5.274, 22.401], [3.897, 7.941, 23.503], [2.128, 2.541, 20.085], [5.65, 0.03, 22.41], [0.399, 4.162, 22.127], [9.149, 1.392, 23.89], [5.709, 4.844, 16.593], [2.148, 1.397, 23.897], [3.899, 2.693, 23.521], [5.649, 1.394, 23.887], [0.444, 7.017, 19.79], [9.278, 4.307, 18.487], [2.065, 8.143, 20.106], [2.149, 9.089, 23.934], [2.149, 3.842, 23.94], [5.769, 0.386, 20.185], [0.557, 0.234, 18.782], [9.146, 3.837, 23.939], [0.402, 9.416, 22.117], [3.892, 1.444, 21.934], [3.878, 3.089, 18.331], [2.148, 6.647, 23.881], [0.795, 0.19, 11.174], [7.398, 1.439, 21.932], [8.678, 4.95, 16.647], [7.766, 0.503, 18.013], [5.7, 2.897, 20.078], [7.323, 3.318, 18.151], [6.518, 8.663, 14.382], [9.217, 8.184, 20.246], [3.887, 6.692, 21.917], [7.376, 7.173, 19.885], [0.401, 7.939, 23.502], [5.651, 9.085, 23.929], [2.149, 0.035, 22.415], [7.399, 9.412, 22.111], [8.942, 5.646, 19.992], [5.534, 8.082, 19.754], [3.897, 9.416, 22.117], [2.113, 4.184, 18.631], [0.399, 2.692, 23.522], [4.036, 1.686, 19.814], [9.15, 6.642, 23.869], [9.332, 9.546, 18.725], [9.149, 5.273, 22.401], [2.149, 5.279, 22.406], [3.704, 7.167, 19.689], [9.029, 0.385, 20.303], [5.652, 3.839, 23.94], [2.171, 4.342, 16.532], [2.082, 5.497, 20.261], [5.647, 6.645, 23.868], [0.401, 1.444, 21.935], [7.399, 2.69, 23.518], [0.223, 8.196, 18.083], [7.815, 8.083, 18.078], [9.148, 9.082, 23.927], [0.37, 3.068, 18.272], [7.224, 3.63, 15.919], [9.151, 0.029, 22.41], [3.77, 5.595, 18.366], [7.397, 6.686, 21.913], [0.231, 1.802, 19.883], [0.1, 4.062, 12.915], [3.281, 2.784, 12.518], [10.241, 9.107, 13.052], [2.596, 3.957, 13.982], [5.336, 7.814, 15.6], [3.641, 6.286, 15.937], [1.894, 7.813, 12.444], [7.642, 3.974, 13.981], [5.962, 5.586, 20.051], [6.678, 1.961, 12.852], [5.864, 6.062, 12.342], [9.561, 7.139, 16.124], [1.942, 9.949, 16.935], [7.573, 5.76, 13.087], [3.276, 5.683, 11.984], [0.44, 5.608, 18.268], [1.33, 8.206, 15.075], [0.447, 2.952, 14.938], [5.508, 9.493, 17.721]]}, "structure_after_r2SCAN": {"cell_angstrom": [10.5, 10.5, 29.0], "elements": "O O Si Si Si Si O Si O O O Si O O O O O O O O Si Si Si Si O O O O O O O Si O O O O O O Si O Si O O O Si Si Si Si O O Si Si Si O O O Si O O O O O O Si Si Si O O O O O O Hf O O O Hf O Hf O O Hf Hf O Hf O O O O Hf O Hf Hf O O O O O O O O O O O O O O O O Hf O O Hf Hf O Hf O O O O Hf Hf Hf O Hf Hf Hf Hf O O O O O O Hf O O O O Hf Hf O O Hf Ac Mg O O O Ac O O O Ac O Ac Ac Mg O O O O Ac", "tags": "0100001111100111010100100100001000100110110110111110111110110001001100001121112222212221222111221122212121111112122221121212122112112221121121211111111111111111111", "positions_angstrom": [[1.488, 1.186, 6.859], [3.107, 1.2, 9.783], [5.208, 3.607, 6.203], [2.001, 6.512, 8.424], [0.108, 1.765, 7.554], [2.524, 10.424, 6.633], [0.045, 6.324, 13.395], [3.85, 1.01, 14.972], [2.322, 1.619, 15.378], [3.055, 7.577, 17.558], [8.56, 5.158, 11.582], [10.142, 4.735, 7.854], [2.964, 9.984, 8.152], [3.738, 10.044, 15.607], [5.002, 10.202, 10.319], [4.054, 1.086, 13.361], [0.076, 7.246, 5.06], [5.173, 1.823, 15.509], [6.92, 10.474, 6.072], [6.633, 8.227, 10.172], [5.449, 0.636, 6.406], [6.545, 5.991, 6.345], [4.647, 5.131, 11.614], [3.738, 6.014, 6.068], [5.057, 3.62, 7.82], [6.909, 4.317, 9.843], [7.717, 6.801, 5.589], [5.443, 2.107, 5.726], [2.614, 6.814, 5.236], [1.752, 9.341, 5.702], [2.037, 7.11, 9.903], [5.653, 4.68, 8.883], [9.348, 0.839, 7.044], [1.266, 7.563, 7.428], [9.203, 9.077, 10.55], [9.539, 5.99, 7.033], [3.376, 6.123, 7.653], [4.166, 7.926, 11.041], [0.698, 7.804, 13.448], [9.103, 8.836, 6.175], [5.461, 8.846, 11.05], [0.45, 1.726, 9.132], [10.342, 3.314, 7.073], [7.888, 1.407, 15.484], [8.246, 5.277, 10.02], [9.23, 7.217, 5.989], [1.563, 3.05, 15.051], [7.848, -0.065, 16.108], [4.608, 5.275, 9.953], [9.3, 4.385, 9.174], [1.542, 1.335, 10.309], [4.172, 0.146, 9.031], [2.791, 7.176, 11.326], [7.709, 6.703, 14.271], [8.496, 6.812, 9.45], [8.861, 0.68, 12.125], [9.896, 10.034, 11.696], [7.96, 9.428, 8.269], [1.691, 2.54, 11.367], [5.989, 9.222, 12.514], [6.523, 4.466, 5.777], [3.907, 4.44, 5.64], [3.986, 0.092, 5.886], [8.121, 8.412, 9.575], [1.427, 7.761, 5.811], [8.323, 10.082, 6.842], [4.859, 3.602, 11.987], [6.812, 9.559, 15.174], [5.176, 6.732, 5.878], [1.083, 5.178, 8.464], [6.45, 5.825, 7.996], [5.37, 0.556, 8.025], [6.839, 1.24, 19.576], [3.095, -0.212, 18.44], [6.879, 3.666, 21.906], [9.166, 9.534, 16.343], [4.952, 3.842, 18.389], [8.52, 2.432, 19.899], [6.88, 7.447, 23.285], [-0.116, 6.2, 21.704], [3.379, 3.672, 21.916], [5.13, 4.783, 22.189], [3.377, 7.45, 23.291], [1.612, 2.074, 19.892], [5.13, -0.461, 22.198], [-0.121, 3.671, 21.915], [8.629, 0.901, 23.678], [5.288, 4.462, 16.475], [1.628, 0.906, 23.685], [3.379, 2.202, 23.309], [5.129, 0.903, 23.676], [-0.046, 6.568, 19.605], [8.764, 3.837, 18.371], [1.578, 7.667, 19.94], [1.629, 8.598, 23.722], [1.629, 3.351, 23.728], [5.283, -0.077, 19.994], [0.045, -0.253, 18.636], [8.626, 3.346, 23.727], [-0.118, 8.925, 21.906], [3.372, 0.953, 21.722], [3.36, 2.616, 18.124], [1.628, 6.156, 23.669], [0.835, 0.058, 11.057], [6.878, 0.948, 21.72], [8.214, 4.466, 16.546], [7.285, 0.017, 17.714], [5.196, 2.428, 19.887], [6.839, 2.802, 17.994], [6.242, 7.914, 14.073], [8.727, 7.724, 20.05], [3.367, 6.201, 21.705], [6.875, 6.726, 19.685], [-0.119, 7.448, 23.29], [5.131, 8.594, 23.717], [1.629, -0.456, 22.203], [6.879, 8.921, 21.899], [8.441, 5.167, 19.867], [5.057, 7.637, 19.581], [3.377, 8.926, 21.906], [1.604, 3.721, 18.445], [-0.121, 2.201, 23.31], [3.528, 1.223, 19.617], [8.63, 6.151, 23.657], [8.828, 9.052, 18.481], [8.629, 4.782, 22.189], [1.629, 4.788, 22.194], [3.233, 6.734, 19.454], [8.481, -0.111, 20.078], [5.132, 3.348, 23.728], [1.626, 4.003, 16.374], [1.55, 5.007, 20.075], [5.127, 6.154, 23.656], [-0.119, 0.953, 21.723], [6.879, 2.199, 23.306], [-0.242, 7.726, 17.889], [7.32, 7.604, 17.898], [8.628, 8.592, 23.715], [-0.153, 2.599, 18.086], [6.75, 3.191, 15.823], [8.631, -0.462, 22.198], [3.271, 5.105, 18.208], [6.877, 6.195, 21.702], [-0.282, 1.326, 19.681], [0.173, 4.112, 12.41], [3.293, 2.648, 12.52], [10.232, 9.038, 12.976], [2.466, 3.832, 13.923], [4.979, 7.416, 15.378], [3.288, 5.835, 15.736], [1.972, 7.946, 12.446], [7.127, 3.526, 13.919], [5.455, 5.12, 19.854], [6.666, 1.272, 13.046], [5.638, 6.121, 12.476], [9.469, 6.469, 15.928], [1.482, 9.58, 16.764], [7.271, 5.217, 13.032], [3.094, 5.68, 11.9], [-0.088, 5.139, 18.112], [1.155, 7.861, 15.008], [0.083, 2.969, 14.452], [5.069, 9.025, 17.446]]}, "run_times": ["melt and quench of 2 cells with the learned potential PET-MAD, 64 runs (163 atoms): 2,132 to 4,833 s each on 4 vCPUs (AMD EPYC, Intel Xeon).", "r²SCAN relaxation, 127 runs (163 atoms): 269 to 2,180 s each on 16 vCPUs (AMD EPYC, Intel Xeon).", "HSE06 single point, 4 runs (163 atoms): 701 to 1,604 s each on 16 vCPUs (AMD EPYC, Intel Xeon)."]}